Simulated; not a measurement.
{"formula": "La6Cu2C", "space_group": "P2_1/c", "property": "vacancy", "of": {"defect": "C vacancy", "charge": 0}, "method": {"name": "r²SCAN supercell, relaxed in a fixed cell", "program": "dft", "known_error": "In 25 pure metals the vacancy's energy was 0.3 eV from the measured one on average and up to 1.1 eV off; no alloy or metallic compound was checked, and of magnetic compounds only two oxides, whose O vacancies were 0.3 and 0.9 eV too high."}, "notes": ["It is in a supercell of 54 atoms that repeats every 10.0 Å.", "In the compound the chemical potential of C is at most its element's, and wherever it is lower, the vacancy costs less by as much."], "values": {"formation_energy_with_its_atom_put_in_its_element_eV": 0.61, "the_same_with_no_atom_moved_eV": 0.81, "element_as": "graphite (space group P6_3/mmc)", "change_of_net_moment_muB": null}, "structure": {"cell": {"a": 6.831, "b": 7.332, "c": 12.463, "beta": 123.82}, "sites": [["La", "4e", 0.1177, 0.1987, 0.4417], ["La", "4e", 0.2437, 0.6838, 0.4374], ["La", "4e", 0.3647, 0.03, 0.2388], ["Cu", "4e", 0.2022, 0.0903, 0.7512], ["C", "2a", 0, 0, 0]], "relaxed_in": "r²SCAN", "starting_structure": "a calculated one from the Alexandria database"}, "ground_state": {"method": "r²SCAN", "program": "dft", "energy_above_hull_meV_per_atom": 26, "magnetic_order": "none"}, "notes_on_the_results": {"notes": ["Relaxing moves the nearest atoms: 6 La by 0.09 Å outwards on average.", "It has a moment of 0.61 μB. A state with spin is lowest for the perfect supercell too, so its moment is unsure.", "Its cell has spin, and the perfect supercell too gains 0.01 eV by a weak, widely spread spin density, so it is set against that state. That gain is on the relaxation's coarser k-points, and either cell may have a lower pattern of spins, so it is rough. It doesn't show that the real crystal is magnetic. A learned potential (PET-OMat) gave DFT its first guess, and found no other low minimum by pushing the atoms around this vacancy."]}, "run_times": {"this_property": ["The learned potential PET-OMat, relaxations of a supercell with a vacancy (53 atoms, 1 defect position): 39 s on 16 vCPUs (AMD EPYC).", "r²SCAN relaxation in a fixed cell, 3 runs (12 k-points): from 40 s (53 atoms, 5 steps) to 11 min (53 atoms, spin-polarised, 5 steps) on 16 vCPUs, summing to 12 min.", "r²SCAN single point, 6 runs: from 34 s (18 atoms, 36 k-points) to 39 min (53 atoms, 100 k-points, spin-polarised) on 16 vCPUs, summing to 59 min.", "r²SCAN single point (54 atoms, 12 k-points, spin-polarised): 29 min on 16 vCPUs (Intel Xeon).", "r²SCAN single point (54 atoms, 12 k-points): 2.2 min on 4 vCPUs (Intel Xeon).", "Together these used 27 vCPU-hours.", "Its runs, timed or not, include those on the perfect crystal, but not any shared ones behind its element's energy."]}}